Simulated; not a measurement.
{"title": "H₂O breaking the Si–Si dimer bond of (*Si)₂(*SiH)SiBr, on Si(100)-(2×1), with one H on each dimer atom", "sort": "cleavage of a dimer bond", "process": "chemical etching, by neutral molecules or atoms in a vacuum, with no ions, light or solvent", "equation": "(*Si)₂(*SiH)SiBr + H₂O(g) → (*Si)₂SiBr(OH) + *SiH₂", "notation": "A star marks an atom that is bound to the rest of the solid, a dot a dangling bond, and (g) one molecule or atom in the gas.", "surface": "Si(100)-(2×1), with one H on each dimer atom. On the reacting Si atom, Br took the place of H.", "molecules": ["H₂O, water"], "series": [{"series": "A molecule breaks one of a surface atom's bonds (the proton's relay: none; the surface: Si(100)-(2×1), with one H on each dimer atom; the site: 1; the bond: to *SiH (a dimer bond); the atom's end groups: Br; the atom's bonds to the solid: 3)", "what_changes": "the etchant", "here": "H₂O"}, {"series": "A molecule breaks one of a surface atom's bonds (the etchant: H₂O; the proton's relay: none; the surface: Si(100)-(2×1), with one H on each dimer atom; the site: 1; the bond: to *SiH (a dimer bond); the atom's bonds to the solid: 3)", "what_changes": "the atom's end groups", "here": "Br"}, {"series": "A molecule breaks one of a surface atom's bonds (the etchant: H₂O; the proton's relay: none; the atom's end groups: Br; the atom's bonds to the solid: 3; the kind of bond: one to the solid)", "what_changes": "the surface and its site", "here": "Si(100)-(2×1), with one H on each dimer atom; site 1; (*Si)₂(*SiH)SiBr; bond to *SiH (a dimer bond)"}], "method": {"slab": "The slab was cut from the bulk crystal, with 7 atomic layers and an H-capped back. The lowest 2 layers and their H are held. For this record DFT relaxed all but the 32 held atoms of the slab's 80 (Si₅₆H₂₃Br), in a periodic cell of 10.87 by 10.87 Å at 90° (1.18 nm²) that is 25 Å high. The cell's sides and the held atoms' places were set beforehand, with our DFT code, another plane-wave PAW code.", "dft": "Plane-wave PAW DFT in VASP 6.6.1, with a cutoff of 500 eV, a 2×2 mesh of k-points shifted from Γ by 0.5 and 0.5 of a step, Gaussian smearing of 0.01 eV and a dipole correction. Each gas is one molecule in a box, at the same cutoff. The PAW datasets are VASP's Br_GW, H_GW, O_GW_new and Si, whose projectors are applied in real space on slabs. Structures were converged on r²SCAN+rVV10's own forces, to 0.03 eV/Å unless a doubt says otherwise, by our optimiser, in which a learned potential only chooses the next point. Each energy is then a single point from a fresh start, with its total moment held at a whole number. Where a closed shell on a slab had orbitals that polarise easily, or a narrow gap, a start with opposed moments was tried too, and a triplet if that won, if the gap was narrow or, in r²SCAN+rVV10, if one atom had filled and empty levels close together. A molecule with a small gap was tried at other total moments. Other methods began from r²SCAN+rVV10's moments, and on a slab kept an open shell's total. The lowest state is given, and that search can miss a lower one. The values in HSE06-D3(BJ), rev-vdW-DF2 and RPBE are such single points on r²SCAN+rVV10's structures, and not those methods' own minima or saddles. RPBE has no dispersion term, so can put a state that dispersion binds, as it does a large adsorbed molecule, far too high. Short launches in RPBE start each run, seed its spins, and print the charges of r²SCAN+rVV10's orbitals, which they then hold still. Their energies and forces, of which VASP can warn, aren't used. HSE06's exact exchange is on VASP's coarser grid (PRECFOCK = Fast), which by an estimate puts about 1% of such cases off by 0.02 to 0.05 eV, or over 10% of a small value.", "search": "Paths were searched with the potential PET-MAD (PET-MAD-S 1.6, learned from r²SCAN without spin), with D3(BJ) added. From 1 choice of reacting atoms it relaxed 103 poses with the bonds half made, tried to climb from 9 of them to saddles, and drove the bonds from 10 other starts, and found 17 paths, repeats included. 2 of the lowest paths were then tried in DFT. The record gives one that runs downhill from the gas if there is one, and otherwise the lowest, preferring those without side reactions. Each saddle has a negative curvature in DFT, and was followed down on both sides. A lower path, or another reaction altogether, may exist. Any barrier between the gas and the path's start wasn't searched for in DFT. Beside those counts, a second search from 28 new starts, with another learned potential, offered DFT one further path. The path that is given came from it. The lowest product was also sought by a second search, from new starts.", "clusters": "A value “on a cluster” is the slab's in HSE06-D3(BJ), plus the named method's less HSE06-D3(BJ)'s on H15BrOSi9, which is cut from each structure around the reacting atoms, with H on its 12 cut bonds. A gas is its own cluster. Those runs are PySCF's, all-electron and scalar-relativistic (X2C), with density fitting and no counterpoise correction. The functionals are in x2c-TZVPPall with added diffuse functions, and the VV10 and rVV10 terms are evaluated on densities that were converged without them. Whatever the cluster leaves out, such as most of a molecule's binding by dispersion, stays the hybrid's. As a test of the cut, the change from r²SCAN+rVV10 to HSE06-D3(BJ) in the barrier differs by 0.07 eV between cluster and slab, or 5% of that value. In six steps of deposition, ωB97M-V's values on a cluster lay a mean 0.07 eV (6%) from its values on the whole slab in our DFT code, mostly binding more, and 0.19 eV (25%) for one adsorption.", "zero_point_terms": "They are harmonic, from the vibrations of 11 atoms at and around the reacting bonds, with all the others held. DFT's are from central differences of 0.03 Å, which soften the turning of an X–H, so that a free H₂'s or HF's reads up to about 200i cm⁻¹. "}, "known_errors": ["Where 17 saddles from the same search were set against experiments, mostly for small molecules on silicon and metals, r²SCAN+rVV10's energy from the gas was off by 0.38 eV on average (70% of their mean size), and too low in 16. Against seven measured activation energies of eliminations from silanes, halodisilanes and germanes in the gas, r²SCAN+rVV10 with zero-point terms was off by 0.18 eV on average (8%), and missed our mark on the changes between like reactions (0.28 eV off, or about 100% of their mean size). On those molecules ωB97M-V (7%) and CCSD(T) (5%) met our marks. The highest step of one atom's removal didn't predict the measured activation energies of eight whole etches of Si and SiO₂, and missed our mark. Three of those, all by halogens or their atoms, had a stage for which no path to a stable product was found, and the other five were off by 0.8 eV on average (about 80%). These checks, and any counts of repeated searches, are from calculations in our DFT code, another code. The quickest 26 of 28 steps that were searched afresh in both codes had the same sort of outcome, though in one a search found only a part of the path. Their r²SCAN+rVV10 barriers and other energies differed by a mean 0.018 eV (under 2%), and by at most 0.05 eV but for two reaction energies (0.13 and 0.28 eV), whose searches probably found different products. The other 2 weren't compared.", "In a random 44 steps with a whole barrier, a harder search from another seed moved that by a mean 0.04 eV (3%), and lowered no highest saddle by over 0.05 eV, but in two it found only a barrier 0.3 or 0.5 eV (5 or 48%) higher. Of eight with a partial or stray path, it lowered one by 1.05 eV (75% of those barriers' mean). Of 11 with no barrier, it gave a saddle in one. ", "Energies are electronic ones, extrapolated to no smearing, with no zero-point, thermal or entropy terms and no spin–orbit coupling. They hold for this slab and coverage, and the slab's size wasn't varied for this case."], "doubts": ["This is the flat monohydride, whereas a wafer that was last cleaned in HF is rougher and richer in H."], "reacting_bonds": {"mechanism_searched": "The reacting Si atom gains OH, and the Si atom from which it parts gains H.", "site_and_mechanism": "directly", "bonds_to_form": ["Si49–O81", "Si52–H82"], "bonds_to_break": ["O81–H82", "Si49–Si52"]}, "outcome": "One saddle was found on the path.", "values": [{"quantity": "barrier", "definition": "The energy of the saddle less that of the adsorbed complex. The path itself starts 0.04 eV above the latter, and no barrier between those two was calculated.", "eV": {"r²SCAN+rVV10": 1.5, "HSE06-D3(BJ)": 1.49, "rev-vdW-DF2": 1.42, "RPBE": 1.67, "ωB97M-V on a cluster": 1.52}, "agreement": "The slab's 3 methods with dispersion span 0.08 eV, or 5% of r²SCAN+rVV10's value.", "zero_point_term_to_add_eV": {"r²SCAN+rVV10": -0.07}}, {"quantity": "saddle's energy from the gas", "definition": "The energy of the saddle less that of the reactants apart. It's negative where the saddle lies below the gas's level.", "eV": {"r²SCAN+rVV10": 1.2, "HSE06-D3(BJ)": 1.23, "rev-vdW-DF2": 1.15, "RPBE": 1.81, "ωB97M-V on a cluster": 1.27}, "agreement": "The slab's 3 methods with dispersion agree on the sign, and span 0.08 eV, or 7% of r²SCAN+rVV10's value. RPBE, without dispersion, has the same sign as r²SCAN+rVV10.", "zero_point_term_to_add_eV": {"r²SCAN+rVV10": -0.02}}, {"quantity": "reverse barrier", "definition": "The energy of the saddle less that of the path's end.", "eV": {"r²SCAN+rVV10": 2.01, "HSE06-D3(BJ)": 1.91, "rev-vdW-DF2": 1.84, "RPBE": 1.85, "ωB97M-V on a cluster": 2.17}, "agreement": "The slab's 3 methods with dispersion span 0.17 eV, or 8% of r²SCAN+rVV10's value.", "zero_point_term_to_add_eV": {"r²SCAN+rVV10": -0.04}}, {"quantity": "largest rise", "definition": "Each method's own largest rise from one state to a later one, between the reactants and the products, among the states that it calculated. In r²SCAN+rVV10 it's from the adsorbed complex to the saddle.", "eV": {"r²SCAN+rVV10": 1.5, "HSE06-D3(BJ)": 1.49, "rev-vdW-DF2": 1.42, "RPBE": 1.81, "ωB97M-V on a cluster": 1.52}, "agreement": "The slab's 3 methods with dispersion span 0.08 eV, or 5% of r²SCAN+rVV10's value.", "zero_point_term_to_add_eV": {"r²SCAN+rVV10": -0.07}}, {"quantity": "adsorption energy", "definition": "The energy of the adsorbed complex less that of the reactants apart. It's negative where the gas binds, before it reacts. Only places near the reacting sites were searched.", "eV": {"r²SCAN+rVV10": -0.29, "HSE06-D3(BJ)": -0.26, "rev-vdW-DF2": -0.26, "RPBE": 0.14, "ωB97M-V on a cluster": -0.25}, "agreement": "The slab's 3 methods with dispersion agree on the sign, and span 0.03 eV, or 10% of r²SCAN+rVV10's value. RPBE, without dispersion, has the opposite sign to r²SCAN+rVV10.", "zero_point_term_to_add_eV": {"r²SCAN+rVV10": 0.05}}, {"quantity": "reaction energy", "definition": "The energy of the path's end less that of the reactants apart. It's negative where the step releases energy. The product is the minimum in which this path ends, and may not be the lowest.", "eV": {"r²SCAN+rVV10": -0.81, "HSE06-D3(BJ)": -0.68, "rev-vdW-DF2": -0.69, "RPBE": -0.04, "ωB97M-V on a cluster": -0.9}, "agreement": "The slab's 3 methods with dispersion agree on the sign, and span 0.13 eV, or 16% of r²SCAN+rVV10's value. RPBE, without dispersion, has the same sign as r²SCAN+rVV10.", "zero_point_term_to_add_eV": {"r²SCAN+rVV10": 0.02}}], "rate_constants": {"about": "log₁₀ of rates in s⁻¹ over one saddle at one site, by harmonic transition-state theory. Each takes its method's energies, and r²SCAN+rVV10's quantum vibrations of the atoms that the zero-point terms cover, with those under 50 cm⁻¹ raised to that. The spread is that of the methods with dispersion. It isn't the whole error, since tunnelling, other paths, anharmonic motion and the other atoms' entropy are left out. None is given where a barrier is too low for the theory, or from a molecule that the method binds by under 3kT. They haven't been checked against measurements, and aren't rates of growth or etching.", "tables": [{"of": "From the gas over the saddle. It's for a free site and an ideal gas at 1 Torr, and holds while adsorbed molecules mostly desorb again. None is given where they would mostly fill the site.", "rates": [{"celsius": 25, "log10_per_second": {"r²SCAN+rVV10": -17.5, "HSE06-D3(BJ)": -18.1, "rev-vdW-DF2": -16.7, "RPBE": -27.8, "ωB97M-V on a cluster": -18.7}, "spread_in_decades": 2.0}, {"celsius": 250, "log10_per_second": {"r²SCAN+rVV10": -9.1, "HSE06-D3(BJ)": -9.4, "rev-vdW-DF2": -8.6, "RPBE": -14.9, "ωB97M-V on a cluster": -9.8}, "spread_in_decades": 1.2}, {"celsius": 600, "log10_per_second": {"r²SCAN+rVV10": -4.4, "HSE06-D3(BJ)": -4.6, "rev-vdW-DF2": -4.2, "RPBE": -7.9, "ωB97M-V on a cluster": -4.8}, "spread_in_decades": 0.6}]}, {"of": "From the adsorbed complex over the saddle. The molecule can desorb instead, so this doesn't rank gases by how readily they react.", "rates": [{"celsius": 25, "log10_per_second": {"r²SCAN+rVV10": -12.4, "HSE06-D3(BJ)": -12.3, "rev-vdW-DF2": -11.0, "RPBE": null, "ωB97M-V on a cluster": -12.7}, "spread_in_decades": 1.7}, {"celsius": 250, "log10_per_second": {"r²SCAN+rVV10": -2.2, "HSE06-D3(BJ)": -2.2, "rev-vdW-DF2": -1.5, "RPBE": null, "ωB97M-V on a cluster": -2.4}, "spread_in_decades": 0.9}, {"celsius": 600, "log10_per_second": {"r²SCAN+rVV10": 3.1, "HSE06-D3(BJ)": null, "rev-vdW-DF2": null, "RPBE": null, "ωB97M-V on a cluster": null}}]}, {"of": "Backwards from the path's end over the saddle.", "rates": [{"celsius": 25, "log10_per_second": {"r²SCAN+rVV10": -20.7, "HSE06-D3(BJ)": -19.1, "rev-vdW-DF2": -17.9, "RPBE": -18.0, "ωB97M-V on a cluster": -23.6}, "spread_in_decades": 5.7}, {"celsius": 250, "log10_per_second": {"r²SCAN+rVV10": -6.3, "HSE06-D3(BJ)": -5.4, "rev-vdW-DF2": -4.7, "RPBE": -4.8, "ωB97M-V on a cluster": -7.9}, "spread_in_decades": 3.2}, {"celsius": 600, "log10_per_second": {"r²SCAN+rVV10": 1.3, "HSE06-D3(BJ)": 1.9, "rev-vdW-DF2": 2.3, "RPBE": 2.3, "ωB97M-V on a cluster": 0.4}, "spread_in_decades": 1.9}]}]}, "notes": ["A separate search over sites and conformers found no product of this equation alone that lies more than 0.05 eV below this path's."], "states": {"about": "All of these are r²SCAN+rVV10's, unless a key names another method. An atom's number is its place in the cell, and a bonded neighbour is any atom within about 1.3 times the sum of the covalent radii, which at a saddle can be a mere contact. Energies count from the surface before the step, with any arriving gas far away. An imaginary wavenumber is from DFT's curvature along a direction that the optimiser's model gave, so its size is roughly a lower limit. Stiff vibrations are the harmonic ones above 1300 cm⁻¹, of the atoms around the reacting bonds alone. A slab's gap and edges are those of the whole thin slab at its k-points, surface states and underside included, so they aren't the material's own. Those points omit Γ, so they can overstate even the slab's gap, and serve only to compare states. Where a molecule has no bound empty level, its LUMO is a state of its box. The dipole is the whole cell's, and is positive where its positive end is on top. Bader's charges are left out where their basins were doubtful, and on a slab with covalent bonds between like atoms, where their signs can mislead. Hirshfeld's are on another scale, and are usually several times smaller. ", "in_order": [{"state": "the surface before the step", "is": "a minimum", "lengths_Å": {"Si49–Si52": 2.41}, "stiff_vibrations_per_cm": [2165], "bonded_neighbours_Å": {"Si49": "Br80 2.25, Si41 2.35, Si48 2.35, Si52 2.41", "Si52": "H75 1.49, Si44 2.35, Si43 2.35, Si49 2.41"}, "hirshfeld_charges_e": {"Si49": 0.08, "Si52": 0.07}, "gap_eV": {"r²SCAN+rVV10": 1.67, "HSE06-D3(BJ)": 2.1}, "band_edges_from_the_vacuum_eV": {"r²SCAN+rVV10": {"highest_filled": -5.45, "lowest_empty": -3.78}, "HSE06-D3(BJ)": {"highest_filled": -5.72, "lowest_empty": -3.61}}, "dipole_e_Å": -0.09}, {"state": "the arriving gas", "is": "a molecule of H₂O", "lengths_Å": {"O81–H82": 0.96}, "stiff_vibrations_per_cm": [1629, 3778, 3882], "bonded_neighbours_Å": {"O81": "H82 0.96, H83 0.96", "H82": "O81 0.96"}, "hirshfeld_charges_e": {"O81": -0.31, "H82": 0.15}, "homo_lumo_gap_eV": {"r²SCAN+rVV10": 7.19, "HSE06-D3(BJ)": 7.95}}, {"state": "the adsorbed complex", "is": "a minimum off the path, the lowest that was found with the gas whole, which may lie at another site", "energy_eV": -0.29, "lengths_Å": {"O81–H82": 0.96, "H83–Br80": 2.38, "O81–Si45": 3.14}, "stiff_vibrations_per_cm": [1625, 2164, 3648, 3803], "bonded_neighbours_Å": {"Si45": "Si54 2.35, Si53 2.35, Si38 2.35, Si33 2.38", "Br80": "Si49 2.28", "O81": "H82 0.96, H83 0.97", "H82": "O81 0.96", "H83": "O81 0.97"}, "hirshfeld_charges_e": {"Si45": 0.01, "Br80": -0.06, "O81": -0.27, "H82": 0.14, "H83": 0.1}, "gap_eV": {"r²SCAN+rVV10": 1.67, "HSE06-D3(BJ)": 2.1}, "dipole_e_Å": 0.01}, {"state": "the path's start", "is": "a minimum", "energy_eV": -0.25, "lengths_Å": {"Si49–O81": 3.68, "Si52–H82": 3.25, "O81–H82": 0.96, "Si49–Si52": 2.42}}, {"state": "the saddle", "is": "a saddle", "energy_eV": 1.2, "lengths_Å": {"Si49–O81": 1.85, "Si52–H82": 2.03, "O81–H82": 1.06, "Si49–Si52": 3.12}, "angles_deg": {"H82–O81–Si49": 96, "Si52–Si49–O81": 68, "O81–H82–Si52": 147, "Si49–Si52–H82": 45}, "imaginary_wavenumber_per_cm": 354, "stiff_vibrations_per_cm": [2065, 2222, 3588], "bonded_neighbours_Å": {"Si49": "O81 1.85, Br80 2.32, Si48 2.34, Si41 2.36", "Si52": "H75 1.51, Si44 2.32, Si43 2.33", "O81": "H83 0.98, H82 1.06, Si49 1.85", "H82": "O81 1.06"}, "hirshfeld_charges_e": {"Si49": 0.18, "Si52": -0.02, "O81": -0.15, "H82": 0.09}, "gap_eV": {"r²SCAN+rVV10": 1.7, "HSE06-D3(BJ)": 2.13}, "dipole_e_Å": 0.3}, {"state": "the path's end", "is": "a minimum", "energy_eV": -0.81, "lengths_Å": {"Si49–O81": 1.65, "Si52–H82": 1.48, "O81–H82": 2.46, "Si49–Si52": 4.09}, "stiff_vibrations_per_cm": [2139, 2198, 3794], "bonded_neighbours_Å": {"Si49": "O81 1.65, Br80 2.24, Si48 2.33, Si41 2.34", "Si52": "H82 1.48, H75 1.50, Si43 2.35, Si44 2.35", "O81": "H83 0.96, Si49 1.65", "H82": "Si52 1.48"}, "hirshfeld_charges_e": {"Si49": 0.22, "Si52": 0.13, "O81": -0.26, "H82": -0.07}, "gap_eV": {"r²SCAN+rVV10": 1.72, "HSE06-D3(BJ)": 2.15}, "dipole_e_Å": 0.07}]}, "structures": {"about": "Positions in Å of the reacting groups and the atoms that hold them, with the vacuum along +z. The minima and saddles are r²SCAN+rVV10's. The slab is periodic in its plane, so two bonded atoms may be printed a cell apart.", "the path's start": "Si41 4.17 6.74 13.68; Si43 3.99 1.43 13.75; Si44 6.72 4.16 13.72; Si48 1.41 3.99 13.73; Si49 3.23 4.95 14.88; Si52 4.94 3.23 14.94; H75 5.33 2.91 16.35; Br80 2.66 5.74 16.93; O81 2.70 2.42 17.49; H82 3.61 2.26 17.75; H83 2.57 3.37 17.64", "the saddle": "Si41 4.19 6.71 13.74; Si43 4.03 1.41 13.71; Si44 6.76 4.13 13.69; Si48 1.41 3.98 13.74; Si49 2.92 5.20 15.04; Si52 5.15 3.02 14.95; H75 5.87 2.30 16.07; Br80 1.62 6.74 16.19; O81 3.31 4.54 16.72; H82 4.17 3.99 16.44; H83 3.39 5.20 17.44", "the path's end": "Si41 4.13 6.77 13.71; Si43 4.03 1.39 13.75; Si44 6.76 4.12 13.74; Si48 1.36 4.02 13.70; Si49 2.82 5.31 14.99; Si52 5.73 2.42 15.00; H75 6.80 1.38 14.96; Br80 1.78 6.49 16.58; O81 3.73 4.20 15.81; H82 5.54 2.65 16.45; H83 4.19 4.51 16.60"}, "run_times": ["search for the step's paths with the learned potential PET-MAD and D3(BJ) (83 atoms): 2,770 s on 16 vCPUs (AMD EPYC).", "starts for a second search with the learned potential PET-MAD and D3(BJ) (83 atoms): 224 s on 8 vCPUs (AMD EPYC).", "searches for saddles and their ends with a learned potential, and not DFT (83 atoms): 26 s on one shared H100.", "single points on a second search's paths with the learned potential PET-MAD and D3(BJ) (83 atoms): 33 s on 4 vCPUs (AMD EPYC).", "search for the lowest product with the learned potential PET-MAD and D3(BJ) (83 atoms): 174 s on 16 vCPUs (Intel Xeon).", "first guesses at the step's saddles with the learned potential PET-MAD and D3(BJ) (83 atoms): 279 s on 16 vCPUs (AMD EPYC).", "relaxations with a learned potential, and not DFT (83 atoms): 40 s on one shared H100.", "checks of the proposed structures with the learned potential PET-MAD and D3(BJ) (83 atoms): 21 s on 8 vCPUs (AMD EPYC).", "single points of a molecule or a capped cluster in HSE06-D3(BJ), ωB97M-V, r²SCAN+rVV10, in a triple-zeta basis, in PySCF, 4 runs (23 to 26 atoms): 206 to 314 s each on 16 vCPUs (AMD EPYC).", "single points of a molecule or a capped cluster in HSE06-D3(BJ), ωB97M-V, r²SCAN+rVV10, in a triple-zeta basis, in PySCF (3 atoms): 12 s on 8 vCPUs (AMD EPYC)."]}